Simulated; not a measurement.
{"formula": "Ca2BiSb", "space_group": "R3m", "property": "orbital make-up of the electronic states", "method": {"name": "r²SCAN+rVV10, with Löwdin's projections of the states", "program": "our DFT code", "known_error": "In our tests on 61 crystals, our DFT code and VASP agreed within 0.05 eV on a centre and 1 point on a share nine times in ten, but another choice of orbitals often changes a share by 10 to 60% of itself, and typically moves a centre by 0.1 eV, or by 0.3 for an early metal's d and 0.7 for a metal's p."}, "notes": ["Our DFT code projects the states on free atoms' orbitals, made orthogonal by Löwdin's method, and our own script averages over energy, so counts and shares are approximate.", "A shell's centre is the mean energy of the middle 80% of its filled states, over all its element's atoms, and its marks are the means around their 10% and 90% points. Its count includes its share of the bonds, so a formally empty shell has one too.", "Energies are from the Fermi level, and states are counted down to −17 eV. A shell may have gaps between its marks, so its centre is a mean and needn't be a level. Weight in a distant band can pull a mark far out, and the centre too.", "Densities of states are of both spins, and are converged to about 5%, except beside narrow peaks and in dips. Those at the Fermi level are averaged over about 0.1 eV, so beside a steep edge they take in its tail.", "The rest of the states lies in shells that aren't named, such as most elements' outer s, or in no orbital, as between the atoms. Most metals' empty p shells aren't projected on, so their neighbours' counts and shares take in part of that weight.", "The empty d shell of Ca is projected on for the shares, and not for the counts.", "The d shell of Ca is wide enough to take in part of the neighbours' states, so its weight at the Fermi level can be too high.", "These states are calculated without spin–orbit coupling, which would split Bi 6p and Sb 5p."], "caution": "The crystal's structure or ground state is in some doubt; see the notes after the results.", "structure": {"cell": {"a": 4.905, "c": 19.277}, "sites": [["Ca", "3a", 0, 0, 0], ["Ca", "3a", 0, 0, 0.1811], ["Bi", "3a", 0, 0, 0.4274], ["Sb", "3a", 0, 0, 0.5858]], "relaxed_in": "r²SCAN+rVV10", "starting_structure": "a calculated one from the Alexandria database"}, "values": {"filled_shells": {"Bi 6s": {"electrons_per_atom": 1.8, "centre_eV": -10.69, "lower_mark_eV": -11.2, "upper_mark_eV": -8.3}, "Bi 6p": {"electrons_per_atom": 4.3, "centre_eV": -1.96, "lower_mark_eV": -3.6, "upper_mark_eV": -0.8}, "Sb 5s": {"electrons_per_atom": 1.8, "centre_eV": -9.22, "lower_mark_eV": -10.9, "upper_mark_eV": -7.9}, "Sb 5p": {"electrons_per_atom": 4.5, "centre_eV": -2.47, "lower_mark_eV": -3.7, "upper_mark_eV": -1.3}}, "states_at_the_fermi_level_per_eV_per_atom": 0.09, "mean_states_per_eV_per_atom_in_ranges_from_the_fermi_level": {"−1.5 to 0 eV": 0.44, "−0.3 to 0 eV": 0.064, "0 to 0.3 eV": 0.17, "0 to 1.5 eV": 0.36}, "shares_at_the_fermi_level_percent": {"Bi 6p": 44, "Ca 3d": 27, "Sb 5p": 23, "Sb 5s": 3, "Bi 6s": 1, "the rest": 3}, "states_at_the_fermi_level_per_eV_per_atom_of_its_element": {"Ca 3d": 0.049, "Bi 6s": 0.004, "Bi 6p": 0.16, "Sb 5s": 0.01, "Sb 5p": 0.081}}, "ground_state": {"method": "r²SCAN+rVV10", "program": "our DFT code", "energy_above_hull_meV_per_atom": 82, "magnetic_order": "none"}, "notes_on_the_results": {"notes": ["Within 1.5 eV of the Fermi level the density of states, per eV and atom and averaged over about 0.1 eV, is highest (0.88) at −1.10 eV. Within 1.5 eV of the Fermi level it is lowest (0.058) at −0.10 eV.", "The remaining notes are on the crystal's structure and ground state.", "The ground state's bands, in r²SCAN+rVV10, touch or overlap only slightly, and that functional can close a real gap.", "Spin–orbit coupling takes the ground state's density of states at the Fermi level from 0.09 to 0.12 per eV per atom."]}, "run_times": {"this_property": ["Our DFT code, r²SCAN+rVV10 single point with density of states, 2 runs (4 atoms, 9×9×9 k-mesh, 16×16×16 k-mesh for the density of states): 22 to 23 s each on 16 vCPUs (AMD EPYC).", "Of these, the runs added for the analysis of the shells (methods run: r²SCAN+rVV10) used 5.9 vCPU-minutes.", "Of these, the runs added for the analysis of the Fermi level (methods run: r²SCAN+rVV10) used 6.1 vCPU-minutes.", "A calculation may also rest on runs that weren't added for it."]}}